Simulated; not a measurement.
{"formula": "Zr2S3", "space_group": "P-31c", "property": "orbital make-up of the electronic states", "method": {"name": "r²SCAN, with Löwdin's projections of the states", "program": "our DFT code", "known_error": "In our tests on 61 crystals, our DFT code and VASP agreed within 0.05 eV on a centre and 1 point on a share nine times in ten, but another choice of orbitals often changes a share by 10 to 60% of itself, and typically moves a centre by 0.1 eV, or by 0.3 for an early metal's d and 0.7 for a metal's p."}, "notes": ["Our DFT code projects the states on free atoms' orbitals, made orthogonal by Löwdin's method, and our own script averages over energy, so counts and shares are approximate.", "A shell's centre is the mean energy of the middle 80% of its filled states, over all its element's atoms, and its marks are the means around their 10% and 90% points. Its count includes its share of the bonds, so a formally empty shell has one too.", "Energies are from the Fermi level, and states are counted down to −17 eV. A shell may have gaps between its marks, so its centre is a mean and needn't be a level. Weight in a distant band can pull a mark far out, and the centre too.", "Densities of states are of both spins, and are converged to about 5%, except beside narrow peaks and in dips. Those at the Fermi level are averaged over about 0.1 eV, so beside a steep edge they take in its tail.", "The rest of the states lies in shells that aren't named, such as most elements' outer s, or in no orbital, as between the atoms. Most metals' empty p shells aren't projected on, so their neighbours' counts and shares take in part of that weight."], "structure": {"cell": {"a": 6.267, "c": 12.401}, "sites": [["Zr", "2b", 0, 0, 0], ["Zr", "2c", "1/3", "2/3", 0.25], ["Zr", "4f", "1/3", "2/3", 0.5031], ["S", "12i", 0.0026, 0.3316, 0.1257]], "relaxed_in": "r²SCAN", "starting_structure": "a calculated one from the Open Quantum Materials Database"}, "values": {"filled_shells": {"Zr 4d": {"electrons_per_atom": 2.9, "centre_eV": null, "lower_mark_eV": null, "upper_mark_eV": -0.4}, "S 3p": {"electrons_per_atom": 4.6, "centre_eV": -4.41, "lower_mark_eV": -5.9, "upper_mark_eV": -2.9}}, "states_at_the_fermi_level_per_eV_per_atom": 0.41, "mean_states_per_eV_per_atom_in_ranges_from_the_fermi_level": {"−1.5 to 0 eV": 0.27, "−0.3 to 0 eV": 0.41, "0 to 0.3 eV": 0.45, "0 to 1.5 eV": 0.7}, "shares_at_the_fermi_level_percent": {"Zr 4d": 82, "S 3p": 13, "the rest": 6}, "states_at_the_fermi_level_per_eV_per_atom_of_its_element": {"Zr 4d": 0.83, "S 3p": 0.086}}, "ground_state": {"method": "r²SCAN", "program": "our DFT code", "energy_above_hull_meV_per_atom": 46, "magnetic_order": "none"}, "notes_on_the_results": {"notes": ["Part of Zr 4d lies far down, among the s bands, which pull its lower mark down to −10.1 eV, and can pull its centre too, which comes out at −3.82 eV, so neither is given as a value.", "Within 1.5 eV of the Fermi level the density of states, per eV and atom and averaged over about 0.1 eV, is highest (0.99) at +0.80 eV. Unaveraged, it is under 0.002, as in a gap or a very light band, from about −2.08 to −1.33 eV.", "The remaining notes are on the crystal's structure and ground state.", "The crystal lies 46 meV per atom above another structure of this formula, one built by analogy with a form of Zr₂Se₃, in space group C2/m."]}, "run_times": {"this_property": ["Our DFT code, r²SCAN single point with density of states (20 atoms, 147 k-points, 864-point k-mesh for the density of states): 26 s on 16 vCPUs (AMD EPYC)."]}}